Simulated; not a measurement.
{"formula": "Pd2SnSi", "space_group": "P2_1/m", "property": "Mössbauer parameters", "of": {"nucleus": "119Sn"}, "method": {"name": "r²SCAN", "program": "dft", "known_error": "In our tests its isomer shifts missed 27 measured ones by 0.12 mm/s on average, and its splittings were typically a quarter off, and too large for tin(II)."}, "notes": ["The parameters are for atoms at rest. Velocities are for the γ ray of 23.87 keV. The splitting has the sign of eQVzz, for the excited level's tabulated quadrupole moment Q of −132 mb (Stone, IAEA, INDC(NDS)-0833, 2021).", "The isomer shift is against CaSnO₃ or SnO₂, from the density at the nucleus by a straight line that is fitted to the measured shifts of 27 sites. How well it ranks similar crystals hasn't been tested.", "Spin–orbit coupling is left out, which can move the gradients at and beside Sn. In our tests it moved some heavy elements' by next to nothing, and Bi's in Bi₂Se₃ by over half.", "The remaining notes are on the crystal's structure and ground state.", "r²SCAN puts grey tin, the reference for Sn, about 0.1 eV per atom too far below white tin, the metal (against the real difference in Mehl et al., arXiv:2010.07168). So a metal's formation energy can be about 0.1 eV too high for each Sn atom, as our fit to measured intermetallics also finds, with a wide scatter. That changes its energy above the hull only where elemental Sn is a competing phase."], "structure": {"cell": {"a": 5.802, "b": 3.678, "c": 6.506, "beta": 90.04}, "sites": [["Pd", "2e", 0.0078, 0.25, 0.2401], ["Pd", "2e", 0.4884, 0.25, 0.3284], ["Sn", "2e", 0.2981, 0.25, 0.9166], ["Si", "2e", 0.8015, 0.25, 0.5748]], "relaxed_in": "r²SCAN", "starting_structure": "a calculated one from the Open Quantum Materials Database"}, "values": {"sites": {"Sn": {"isomer_shift_mm_per_s": 2.03, "quadrupole_splitting_mm_per_s": 0.56, "Vzz_1e21_V_per_m2": -6.64, "asymmetry": 0.26, "Vzz_axis": "at 14° to its shortest bond (to Pd)"}}}, "ground_state": {"method": "r²SCAN", "program": "dft", "energy_above_hull_meV_per_atom": 33, "magnetic_order": "none"}, "notes_on_the_results": {"notes": ["By Löwdin's projections, Sn's valence shell holds 1.48 s and 2.61 p electrons, of which the p orbital along the axis of Vzz holds 0.93 electrons, and the two across it 0.84 each on average. These counts move charge from anions to cations, so they compare only between sites with like neighbours, and to about 0.03 electron. In our tests an imbalance of under 0.2 electron followed the gradient poorly. In a few test crystals an s electron was worth about +3.6 mm/s of shift, and a p electron −0.4."]}, "run_times": {"this_property": ["r²SCAN single point with electric field gradients, 2 runs (8 atoms): 20 s (1,320 k-points) and 52 s (2,700 k-points) on 16 vCPUs (Intel Xeon).", "r²SCAN single point (8 atoms, 616 k-points): 9 s on 16 vCPUs (AMD EPYC).", "Together these used 22 vCPU-minutes."]}}